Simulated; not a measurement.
{"formula": "La2RuRhP2O2", "space_group": "P-4m2", "property": "plasma frequency and Fermi velocity", "method": {"name": "r²SCAN", "program": "The DFT code and BoltzTraP2 26.3.1", "known_error": "In our tests on 28 metals, its plasma frequencies missed the measured ones by 13% in the median and were mostly too high, most of all in the magnets Fe and FeSn, at 1.7 and 2.6 times the measured."}, "notes": ["BoltzTraP2 interpolated the bands from 360 irreducible k-points. The sums over the Fermi surface are at 300 K, without spin–orbit coupling. The plasma frequency is Drude's, unscreened. All electrons are taken to have one mean free path λ, which isn't calculated. Correlations that make electrons heavier are left out."], "structure": {"cell": {"a": 4.015, "c": 8.612}, "sites": [["La", "2g", 0, 0.5, 0.3553], ["Ru", "1a", 0, 0, 0], ["Rh", "1b", 0.5, 0.5, 0], ["P", "2g", 0, 0.5, 0.8608], ["O", "1c", 0.5, 0.5, 0.5], ["O", "1d", 0, 0, 0.5]], "relaxed_in": "r²SCAN", "starting_structure": "a calculated one from the Open Quantum Materials Database"}, "values": {"plasma_frequency_eV": 2.78, "rms_fermi_velocity_1e5_m_per_s": 5.88, "resistivity_times_mean_free_path_1e-16_ohm_m2": 37.4, "lowest_plasma_frequency_eV": 0.29, "highest_plasma_frequency_eV": 3.39, "resistivity_times_mean_free_path_along_best_axis_1e-16_ohm_m2": 25.1, "resistivity_times_mean_free_path_along_worst_axis_1e-16_ohm_m2": null}, "ground_state": {"method": "r²SCAN", "program": "dft", "energy_above_hull_meV_per_atom": 0, "magnetic_order": "none"}, "notes_on_the_results": {"notes": ["The plasma frequency is 3.39 eV in the ab plane and 0.29 along c, with a root mean square of 2.78. On their own k-mesh, these sums have 0.15 states per eV and atom at the Fermi level.", "The resistivity times λ is 25.1 × 10⁻¹⁶ Ω m² in the ab plane and 3300 along c, with a harmonic mean of 37.4. A product of over 999 isn't given as a value, since it is only rough, and the k-mesh's noise can make it far too low."]}, "run_times": {"this_property": ["r²SCAN single point with band energies, 2 runs (8 atoms, 294 k-points): 15 s (bands at 65 k-points) and 24 s (bands at 147 k-points) on 4 vCPUs (AMD EPYC).", "r²SCAN single point with band energies, 3 runs (8 atoms, 294 k-points): from 11 s to 16 s (both of those: bands at 320 k-points) on 16 vCPUs (AMD EPYC), summing to 40 s.", "BoltzTraP2, band interpolation and Boltzmann transport, 3 runs (8 atoms, 2 bands): from 3 s (65 irreducible k-points) to 4 s (360 irreducible k-points) on 4 vCPUs (AMD EPYC), summing to 10 s.", "Together these used 14 vCPU-minutes."]}}